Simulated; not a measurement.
{"material": "α-In₂Se₃ (fourfold side down) on α-In₂Se₃ (fourfold side up), antiparallel, at +1% biaxial strain", "series": ["α-In₂Se₃ (fourfold side down) on α-In₂Se₃ (fourfold side up), antiparallel: the biaxial strain changes"], "method": "Plane-wave PAW DFT in VASP, with static nuclei and a dipole correction, for a free-standing stack. It's relaxed in r²SCAN+rVV10 at 380 eV and 9×9 k-points, and again in each of rev-vdW-DF2, optB86b-vdW and LDA, on that method's own lattice. The lattice is the lone layer's, with the stated strain (positive is tensile). HSE06-D3(BJ) gives single points on the r²SCAN+rVV10 structures, at 350 eV and 6×6 k-points. Levels are generalised Kohn–Sham ones, on the mesh and the lines of symmetry, or for HSE06 on its mesh and at the main method's edges and valleys. Spin–orbit coupling is left out unless it's named, and starts with spin were tried in r²SCAN+rVV10. Each layer's type of structure is assumed, and it may never have been made in that form. The whole upper layer is shifted along the cell's long diagonal, and at each shift only its mean place in the plane is held. Each stacking keeps its symmetry, which in the hollows is threefold. Barriers and stresses are read from a Fourier series through those energies and slopes. Real bilayers switch by moving their walls, so the barrier gives no coercive field. The FFT grids are set by hand, so that compared runs share them, and VASP warns wherever one is under its accurate size.", "definitions": "In the eclipsed stacking the facing anions lie over each other, and the hollow ones are a third and two thirds of the cell's long diagonal from it. A stacking's letters are its planes' sites from the bottom, with capitals for the anions and a space between layers. Two layers are parallel if the sites run the same way from the first plane of each to its second. The binding energy is against the layers alone on the same lattice, per area of one interface, and a spacing is between the facing planes of atoms. The potential's step is the electrostatic potential in the vacuum above less that below, and so is positive where the dipole points up. An electron's vacuum level is that much higher below than above. The polarisation is the dipole per area, which is ε₀ times the step. The moved electrons are those that cross the middle of a gap as the layers are put together.", "known_errors": ["Against measurements, r²SCAN+rVV10's mean absolute error, as a share of their mean, is 16% for the steps of BN's and four dichalcogenides' parallel stacks of 2 to 6 layers (chiefly Wang et al., arXiv:2108.07659, and Cao et al., arXiv:2407.20303; 14 values, mostly too low; 18% in changes between like cases, with 13 of 16 the right way; mark met); 2.8% for a BN bilayer's steps up to 1.7 GPa (arXiv:2609.30491; 5 values, mostly too high; 13% in changes between like cases, with 10 of 10 the right way; mark met); 6% for the splittings at K between the layers of WSe₂ (2 values; 36% in changes between like cases, with 1 of 1 the right way; mark met); 7% for bilayers' shear modes (10 values, mostly too low; 29% in changes between like cases, with 4 of 4 the right way; mark met); 6% for their breathing modes (7 values, mostly too low; 48% in changes between like cases, with 5 of 5 the right way; mark met); 51% for a shear wall's width in WS₂ (Weston et al., arXiv:1911.12664, who don't define it; 1 value, too high; mark missed); 0.3% for hexagonal layers' lattice constants, against their bulk crystals' (11 values, mostly too high; 2.2% in changes between like cases, with 53 of 53 the right way; mark met); 1.6% for the distances between layers' middles, against their bulk crystals' (13 values, mostly too high; 3.4% in changes between like cases, with 67 of 67 the right way; mark met). The marks are our own, and were set beforehand.", "Barriers and binding energies weren't checked against measurements. In an early sample of these bilayers, the bridge's energy differs from the RPA's by 6% (40 cases, and 30% at worst) in r²SCAN+rVV10, and by 77% (40 cases, mostly above, and 124% at worst) in HSE06-D3(BJ). Neither the RPA nor HSE06-D3(BJ) has its own spacings, on which that energy depends steeply.", "The LDA has no long-range dispersion. Its binding energies in an early sample of bilayers differ from r²SCAN+rVV10's by 34% (144 cases, mostly below, and 50% at worst).", "In an early sample, Quantum ESPRESSO differs from VASP by 7% (47 cases, mostly below, and at worst −9.9 against +1.9 mV) in the step, and 11% (56 cases, mostly below, and 18% at worst) in the bridge's energy. Each such percentage is the sum of the differences' sizes over the sum of the values'. A later case can differ by more than the sample's worst.", "A Janus layer's own step differs between the codes through Quantum ESPRESSO's potentials, which were made for PBE. In one MoSSe layer its step is 11% under VASP's with PseudoDojo's and 5% over with SG15's, while harder potentials move VASP's by under 2%.", "Band edges and gaps weren't checked against measurements. These methods' gaps, HSE06's included, are usually under a free layer's quasiparticle gap.", "Sliding needn't be the easiest way out of a hollow, since a layer of this type can also change into its β form. "], "doubts": ["Some of these results are doubtful; see the notes after them."], "layers_from_the_bottom": [{"layer": "α-In₂Se₃ (fourfold side up)", "structure": "of α-In₂Se₃'s type", "r²SCAN+rVV10": {"own_lattice_constant_A": 4.028, "strain_percent": 1.0, "size_of_its_own_step_V": 1.345}}, {"layer": "α-In₂Se₃ (fourfold side down)", "structure": "of α-In₂Se₃'s type", "r²SCAN+rVV10": {"own_lattice_constant_A": 4.028, "strain_percent": 1.0, "size_of_its_own_step_V": 1.345}}], "symmetry": "The two hollow stackings are each other's mirror images, with the same energy and opposite dipoles. So only the first is listed, and the bridge and the eclipsed stacking have no vertical dipole.", "lattice_constant_A": {"r²SCAN+rVV10": 4.068, "rev-vdW-DF2": 4.097, "optB86b-vdW": 4.088, "LDA": 4.021}, "binding_energy_in_the_lower_hollow_meV_per_A2": {"r²SCAN+rVV10": 15.03, "LDA": 10.32}, "stackings": {"first hollow": {"sites": "AcBbA BcCaB", "spacing_A": {"r²SCAN+rVV10": 3.107, "rev-vdW-DF2": 3.003, "optB86b-vdW": 3.003, "LDA": 2.866}, "potential's_step_mV": {"r²SCAN+rVV10": 3.8, "rev-vdW-DF2": -6.3, "optB86b-vdW": -6.2, "LDA": -7.7, "HSE06-D3(BJ)": 6.3}, "upward_force_left_on_the_upper_layer_eV_per_A_per_cell": {"HSE06-D3(BJ)": -0.092}, "electrons_moved_up_1e12_per_cm2": {"r²SCAN+rVV10": [0.29]}, "rise_of_the_mean_potential_at_the_atoms_between_the_layers_mV": {"r²SCAN+rVV10": 3.1, "rev-vdW-DF2": -6.7, "rev-vdW-DF2 with spin–orbit coupling": -6.6, "optB86b-vdW": -6.6, "LDA": -9.8, "HSE06": 5.7}, "shear_mode_of_rigid_layers_per_cm": {"r²SCAN+rVV10": 12.3, "optB86b-vdW": 12.5, "LDA": 13.5}, "breathing_mode_of_rigid_layers_per_cm": {"r²SCAN+rVV10": 21.3, "rev-vdW-DF2": 21.4, "optB86b-vdW": 21.5, "LDA": 22.7}, "gap_eV": {"r²SCAN+rVV10": 0.896, "rev-vdW-DF2": 0.438, "rev-vdW-DF2 with spin–orbit coupling": 0.429, "optB86b-vdW": 0.472, "LDA": 0.458, "HSE06": 1.244}, "valence_and_conduction_edges_against_the_vacuum_above_eV": {"r²SCAN+rVV10": [-6.756, -5.86], "rev-vdW-DF2": [-6.528, -6.09], "rev-vdW-DF2 with spin–orbit coupling": [-6.499, -6.07], "optB86b-vdW": [-6.492, -6.02], "LDA": [-6.541, -6.084], "HSE06": [-7.006, -5.762]}, "their_places": {"r²SCAN+rVV10": ["0.30 of the way from Γ to M, with 78% and 22% on the layers from the bottom", "Γ, with 48% and 52% on the layers from the bottom"], "rev-vdW-DF2 with spin–orbit coupling": ["Γ, with 2% and 98% on the layers from the bottom", "Γ, with 48% and 52% on the layers from the bottom"], "HSE06": ["0.30 of the way from Γ to M, with 88% and 12% on the layers from the bottom", "Γ, with 48% and 52% on the layers from the bottom"]}}, "bridge": {"sites": "midway between the hollows", "energy_over_the_first_hollow_meV_per_cell": {"r²SCAN+rVV10": 21.46, "LDA": 23.43, "HSE06-D3(BJ)": 33.47}, "spacing_A": {"r²SCAN+rVV10": 3.263, "LDA": 3.027}, "upward_force_left_on_the_upper_layer_eV_per_A_per_cell": {"HSE06-D3(BJ)": -0.093}}, "eclipsed": {"sites": "AcBbA AbBcA", "energy_over_the_first_hollow_meV_per_cell": {"r²SCAN+rVV10": 95.7, "LDA": 90.9, "HSE06-D3(BJ)": 152.08}, "spacing_A": {"r²SCAN+rVV10": 3.931, "rev-vdW-DF2": 3.814, "optB86b-vdW": 3.806, "LDA": 3.759}, "upward_force_left_on_the_upper_layer_eV_per_A_per_cell": {"HSE06-D3(BJ)": -0.08}}}, "sliding_between_the_hollows": {"change_in_the_step_from_the_first_to_the_second_mV": {"r²SCAN+rVV10": -7.7, "rev-vdW-DF2": 12.6, "optB86b-vdW": 12.4, "LDA": 15.4, "HSE06-D3(BJ)": -12.5}, "half_the_change_in_polarisation_pC_per_m": {"r²SCAN+rVV10": 0.034, "rev-vdW-DF2": 0.056, "optB86b-vdW": 0.055, "LDA": 0.068, "HSE06-D3(BJ)": 0.055}, "methods_agree_on_that_change's_sign": "no", "barrier_from_the_lower_hollow_meV_per_cell": {"r²SCAN+rVV10": 21.46, "LDA": 23.44}, "barrier_from_the_lower_hollow_meV_per_A2": {"r²SCAN+rVV10": 1.497, "LDA": 1.673}, "largest_shear_stress_out_of_the_lower_hollow_MPa": {"r²SCAN+rVV10": 322.0, "LDA": 368.0}}, "lone_wall_between_opposite_domains": {"model": "These are worked out from each method's sliding curve and the layer's stiffness, by the continuum Frenkel–Kontorova model of two flat sheets that share the strain, and not from a cell with a wall in it. A shear wall runs along the slip, and a tensile one across it. The width is the slip over its steepest gradient.", "layer's_C11_and_C12_N_per_m": {"r²SCAN+rVV10": [72.0, 27.3], "rev-vdW-DF2": [61.9, 23.3], "optB86b-vdW": [62.8, 23.7], "LDA": [67.5, 26.7]}, "shear_wall's_energy_eV_per_nm": {"r²SCAN+rVV10": 0.69, "optB86b-vdW": 0.657, "LDA": 0.701}, "shear_wall's_width_nm": {"r²SCAN+rVV10": 3.58, "optB86b-vdW": 3.31, "LDA": 3.2}, "tensile_wall's_energy_eV_per_nm": {"r²SCAN+rVV10": 1.238, "optB86b-vdW": 1.179, "LDA": 1.275}, "tensile_wall's_width_nm": {"r²SCAN+rVV10": 6.43, "optB86b-vdW": 5.93, "LDA": 5.82}}, "r²SCAN+rVV10_along_the_long_diagonal": {"shift_from_the_eclipsed_stacking_A": [0.0, 1.174, 2.349, 2.936, 3.523], "energy_meV_per_cell": [95.7, 53.89, 0.0, 10.94, 21.46], "spacing_A": [3.931, 3.4, 3.107, 3.172, 3.263], "potential's_step_mV": [0.0, -16.0, 3.8, 3.3, 0.0]}, "r²SCAN+rVV10_structure_in_the_first_hollow": {"cell_A": [[3.523, -2.034, 0.0], [3.523, 2.034, 0.0], [0.0, 0.0, 31.0]], "fractional_positions": {"Se": "0.0000 0.0000 0.2338; 0.3333 0.3333 0.3296; 0.0000 0.0000 0.4499; 0.3333 0.3333 0.5501; 0.6667 0.6667 0.6704; 0.3333 0.3333 0.7662", "In": "0.6667 0.6667 0.2756; 0.3333 0.3333 0.4106; 0.6667 0.6667 0.5894; 0.0000 0.0000 0.7244"}}, "notes_on_the_results": {"doubts": ["A layer's own planes slip into another stacking at these shifts from the eclipsed one, with these energies a cell over the first hollow: in optB86b-vdW at 1.2 Å (−5 meV). Holding its mean place shears it, which can set that off. Those points are left out below, and where one lies between the hollows no barrier, stress or wall is given. In the hollows the layers may keep their form only by symmetry."]}, "run_times": ["r²SCAN+rVV10 relaxation in VASP, 4 runs (5 atoms): 115 to 255 s each on 8 vCPUs (AMD EPYC, Intel Xeon).", "r²SCAN+rVV10 relaxation in VASP, 8 runs (5 to 10 atoms): 334 to 1,727 s each on 16 vCPUs (AMD EPYC, Intel Xeon).", "r²SCAN+rVV10 single point and bands in VASP (10 atoms): 677 s on 16 vCPUs (AMD EPYC).", "r²SCAN+rVV10 single points in VASP (10 atoms): 487 s on 16 vCPUs (AMD EPYC).", "rev-vdW-DF2 relaxation in VASP, 7 runs (5 to 10 atoms): 78 to 571 s each on 8 vCPUs (AMD EPYC, Intel Xeon).", "rev-vdW-DF2 relaxation in VASP, 3 runs (10 atoms): 184 to 925 s each on 16 vCPUs (AMD EPYC, Intel Xeon).", "rev-vdW-DF2 single point and bands in VASP (10 atoms): 162 s on 16 vCPUs (Intel Xeon).", "rev-vdW-DF2 single point and bands with spin–orbit coupling in VASP (10 atoms): 462 s on 32 vCPUs (Intel Xeon).", "rev-vdW-DF2 single points in VASP (10 atoms): 333 s on 8 vCPUs (AMD EPYC).", "optB86b-vdW relaxation in VASP, 7 runs (5 to 10 atoms): 70 to 365 s each on 8 vCPUs (AMD EPYC).", "optB86b-vdW relaxation in VASP, 3 runs (10 atoms): 349 to 1,240 s each on 16 vCPUs (AMD EPYC).", "optB86b-vdW single point and bands in VASP (10 atoms): 231 s on 16 vCPUs (AMD EPYC).", "optB86b-vdW single points in VASP (10 atoms): 1,004 s on 8 vCPUs (AMD EPYC).", "LDA relaxation in VASP, 7 runs (5 to 10 atoms): 68 to 303 s each on 8 vCPUs (AMD EPYC, Intel Xeon).", "LDA relaxation in VASP, 3 runs (10 atoms): 228 to 720 s each on 16 vCPUs (AMD EPYC, Intel Xeon).", "LDA single point and bands in VASP (10 atoms): 83 s on 16 vCPUs (Intel Xeon).", "LDA single points in VASP (10 atoms): 527 s on 8 vCPUs (AMD EPYC).", "HSE06-D3(BJ) single point in VASP, 3 runs (10 atoms): 868 to 1,680 s each on 32 vCPUs (AMD EPYC).", "r²SCAN+rVV10 single points with spin in VASP (10 atoms): 912 s on 16 vCPUs (AMD EPYC).", "r²SCAN+rVV10 single points of the layers, together and alone, in VASP (10 atoms): 278 s on 16 vCPUs (AMD EPYC)."]}